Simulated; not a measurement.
{"formula": "Nb2Cr3Si", "space_group": "R-3m", "property": "optical response and colour of a metal", "method": {"name": "r²SCAN", "program": "dft", "known_error": "In our tests on 21 metals, its reflectance near 633 nm missed the measured one by 4 percentage points in the median, but by 19 to 28 in copper, TiN and AuAl₂, and in an earlier test by 38 in VN."}, "notes": ["The spectrum is that of independent particles, without local fields or spin–orbit coupling. The free electrons' damping isn't calculated, but taken as 0.1 eV. The transitions between bands are smeared by 0.1 eV, and their lifetimes, which would smooth peaks and dips, are left out.", "A reflectance is a flat surface's at normal incidence, and the colour is that of its mirror reflection in daylight. They and ε are means over polarisations. The film is free-standing and has that mean ε, and the sunlight is AM1.5G. The sphere is far smaller than the wavelength, and a value for a range is a mean over photon energy.", "The lowest plasmon is taken as the first energy at which ε₁ rises through zero with an ε₂ under 2, or under 5 if that zero is sharp. The strongest peak of energy loss can lie far higher. Over 8 eV ε₁ often grazes zero, so the plasmon can be many eV wide, and another zero could have counted. Its energy hasn't been tested against measurement.", "The remaining notes are on the crystal's structure and ground state.", "r²SCAN puts the magnetic metals Cr, Fe and Co too low in energy beside many of their compounds, so one that has been made can seem unstable, most of all where that element is among its competing phases."], "structure": {"cell": {"a": 4.819, "c": 12.254}, "sites": [["Nb", "6c", 0, 0, 0.3767], ["Cr", "9d", 0.5, 0, 0.5], ["Si", "3a", 0, 0, 0]], "relaxed_in": "r²SCAN", "starting_structure": "a calculated one from the Alexandria database"}, "values": {"unscreened_plasma_energy_of_free_electrons_eV": 3.47, "polarisation_of_plasmon_and_onset": "none, as they are those of the mean ε", "lowest_plasmon_eV": 21.36, "interband_onset_eV": null, "reflectance_percent": {"450 nm": 57, "550 nm": 59, "633 nm": 60, "650 nm": 61}, "permittivity_at_633_nm": {"ε1": 1.0, "ε2": 31}, "interband_ε2": {"0.5 eV": 79, "0.75 eV": 56, "1 eV": 55, "1.25 eV": 48, "1.5 eV": 41, "2 eV": 30, "3 eV": 21, "5 eV": 12}, "colour_CIELAB": {"L*": 82, "a*": -1, "b*": 1, "C*": 2}, "sunlight_absorbed_by_an_opaque_piece_percent": 37, "daylight_through_a_10_nm_film_percent": 14, "width_of_hyperbolic_range_eV": 0.0, "absorption_of_a_small_sphere_in_water_um2_per_um3": {"400 to 700 nm": 10, "700 to 1350 nm": 3.1}, "mean_interband_ε2_from_800_to_2500_nm": 54}, "ground_state": {"method": "r²SCAN", "program": "dft", "energy_above_hull_meV_per_atom": 111, "magnetic_order": "none"}, "notes_on_the_results": {"notes": ["The free electrons' plasma energy is 3.47 eV (3.5 across c and 3.4 along c). The mean ε₁ first rises through zero at 0.53 eV, but with an ε₂ of 82 that is too damped to count as a plasmon. The lowest zero that is sharp, or has little loss, is the plasmon at 21.36 eV.", "The mean ε₂ of the transitions between bands is already over 1 at 0.3 eV, the lowest energy that is looked at, so no onset is given. A clear window, in which it stays under 1 just above the plasmon, is looked for only where the plasmon lies under 5 eV.", "At 633 nm, by axis, ε is 3.5 + 33i across c and −4.0 + 27i along c.", "The absorption of a small sphere of it in water has no strong, clear peak between 0.5 and 5 eV, but rises to 43 μm² per μm³ by 5 eV. The sphere's plasmon needs ε₁ near −3.5 and a small ε₂.", "From 1.10 eV to 2.42 eV, ε₁ is negative for one polarisation and positive for another, and that is the widest of several such stretches. But to count as hyperbolic it has to be larger in size than ε₂ in both, and no such range is 0.05 eV wide. Within that stretch it comes nearest at 1.51 eV, where ε is 6.1 + 41i across c and −6.2 + 41i along c.", "The remaining notes are on the crystal's structure and ground state.", "Another structure of this formula, one from OQMD in space group P6_3/mmc, lies 17 meV per atom below the crystal."]}, "run_times": {"this_property": ["r²SCAN single point with independent-particle optics (6 atoms, 9×9×9 k-mesh, 89 bands, k·p interpolation between the k-points): 54 s on 4 vCPUs (Intel Xeon)."]}}